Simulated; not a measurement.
{"formula": "Cs2AgBiCl6", "space_group": "Fm-3m", "property": "the elastic constants, and the bulk, shear and Young's moduli", "method": {"name": "small strains, starting from the crystal as relaxed in PBEsol", "program": "our DFT code", "run_in": "PBEsol", "as_run": ["Our DFT code strained the relaxed crystal, in PBEsol."], "in_general": "The cell is strained slightly along each independent direction, its atoms are relaxed, and the elastic constants are read from the stresses, in the ground state's own method and magnetic order. The moduli are Hill's means for a dense polycrystal at 0 K. They say how a perfect crystal gives at first, and nothing of when it yields or breaks. Our DFT code, VASP or ABINIT gives the forces and stresses, and our own scripts fit the constants to them. Outside our DFT code they also relax the atoms, and they correct VASP's stress for its cutoff."}, "notes": ["Our DFT code strained the relaxed crystal, in PBEsol."], "structure": {"cell": {"a": 10.677}, "sites": [["Cs", "8c", 0.25, 0.25, 0.25], ["Ag", "4a", 0, 0, 0], ["Bi", "4b", 0.5, 0.5, 0.5], ["Cl", "24e", 0.2476, 0, 0]], "relaxed_in": "PBEsol", "starting_structure": "a measured one from the Crystallography Open Database"}, "values": {"bulk_modulus_in_GPa": 30, "shear_modulus_in_GPa": 10, "Young's_modulus_in_GPa": 27}, "notes_on_the_results": {"notes": ["Elastic constants in GPa (atoms relaxed under strains of about 1%): C₁₁ = 48.5, C₁₂ = 20.8, C₄₄ = 8.1.", "A polycrystal, by Hill's mean: bulk modulus 30.0 GPa, shear modulus 10.0 GPa, Young's modulus 27.1 GPa, Poisson's ratio 0.35."]}, "run_times": {"this_calculation": ["Our DFT code, PBEsol relaxation in a fixed cell for the elastic constants, 3 runs (10 atoms, 4×4×4 k-mesh): from 5 s (3 steps) to 20 s (6 steps) on 4 vCPUs (AMD EPYC), summing to 40 s."]}}